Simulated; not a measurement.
{"formula": "MgRh6GeAs3", "space_group": "P-6m2", "property": "orbital make-up of the electronic states", "method": {"name": "r²SCAN, with Löwdin's projections of the states", "program": "our DFT code", "known_error": "In our tests on 61 crystals, our DFT code and VASP agreed within 0.05 eV on a centre and 1 point on a share nine times in ten, but another choice of orbitals often changes a share by 10 to 60% of itself, and typically moves a centre by 0.1 eV, or by 0.3 for an early metal's d and 0.7 for a metal's p."}, "notes": ["Our DFT code projects the states on free atoms' orbitals, made orthogonal by Löwdin's method, and our own script averages over energy, so counts and shares are approximate.", "A shell's centre is the mean energy of the middle 80% of its filled states, over all its element's atoms, and its marks are the means around their 10% and 90% points. Its count includes its share of the bonds, so a formally empty shell has one too.", "Energies are from the Fermi level, and states are counted down to −12 eV, or −17 for Ge 4s, Ge 4p, As 4s and As 4p. A shell may have gaps between its marks, so its centre is a mean and needn't be a level. Weight in a distant band can pull a mark far out, and the centre too.", "Densities of states are of both spins, and are converged to about 5%, except beside narrow peaks and in dips. Those at the Fermi level are averaged over about 0.1 eV, so beside a steep edge they take in its tail.", "The rest of the states lies in shells that aren't named, such as most elements' outer s, or in no orbital, as between the atoms. Most metals' empty p shells aren't projected on, so their neighbours' counts and shares take in part of that weight."], "values": {"filled_shells": {"Rh 4d": {"electrons_per_atom": 8.3, "centre_eV": -2.87, "lower_mark_eV": -5.4, "upper_mark_eV": -1.0}, "Ge 4s": {"electrons_per_atom": 1.4, "centre_eV": -9.8, "lower_mark_eV": -10.6, "upper_mark_eV": -3.2}, "Ge 4p": {"electrons_per_atom": 2.7, "centre_eV": -4.6, "lower_mark_eV": -6.4, "upper_mark_eV": -2.0}, "As 4s": {"electrons_per_atom": 1.6, "centre_eV": -12.39, "lower_mark_eV": -13.4, "upper_mark_eV": -7.3}, "As 4p": {"electrons_per_atom": 3.5, "centre_eV": -4.94, "lower_mark_eV": -6.8, "upper_mark_eV": -1.7}}, "states_at_the_fermi_level_per_eV_per_atom": 0.45, "mean_states_per_eV_per_atom_in_ranges_from_the_fermi_level": {"−1.5 to 0 eV": 0.66, "−0.3 to 0 eV": 0.4, "0 to 0.3 eV": 0.41, "0 to 1.5 eV": 0.37}, "shares_at_the_fermi_level_percent": {"Rh 4d": 69, "As 4p": 17, "As 4s": 3, "Ge 4p": 3, "Ge 4s": 1, "the rest": 6}, "states_at_the_fermi_level_per_eV_per_atom_of_its_element": {"Rh 4d": 0.58, "Ge 4s": 0.028, "Ge 4p": 0.15, "As 4s": 0.055, "As 4p": 0.29}}, "structure": {"cell": {"a": 7.287, "c": 3.612}, "sites": [["Mg", "1a", 0, 0, 0], ["Rh", "3j", 0.5358, 0.4642, 0], ["Rh", "3k", 0.1933, 0.8067, 0.5], ["Ge", "1c", "1/3", "2/3", 0], ["As", "3k", 0.8127, 0.1873, 0.5]], "relaxed_in": "r²SCAN", "starting_structure": "a calculated one, made by putting other elements into a structure from the Materials Project or the Crystallography Open Database and relaxing it with the learned potential PET-OMat"}, "ground_state": {"method": "r²SCAN", "program": "our DFT code", "energy_above_hull_meV_per_atom": 3, "magnetic_order": "none"}, "notes_on_the_results": {"notes": ["Within 1.5 eV of the Fermi level the density of states, per eV and atom and averaged over about 0.1 eV, is highest (1.63) at the lower end of that range. Within 1.5 eV of the Fermi level it is lowest (0.21) at +1.20 eV."]}, "run_times": {"this_property": ["Our DFT code, r²SCAN single point with density of states (11 atoms, 360 k-points, 2,178-point k-mesh for the density of states): 42 s on 16 vCPUs (AMD EPYC)."]}}